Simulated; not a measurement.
{"formula": "Pb2SCl2", "space_group": "P-3m1", "property": "electric field gradients and quadrupole couplings", "method": {"name": "r²SCAN+rVV10", "program": "dft", "known_error": "In our tests on 74 crystals, 83 quadrupole couplings of various elements lay typically 10% from the measured ones, and within 25% four times in five, though small ones can be far off."}, "notes": ["The gradients are for atoms at rest. Vzz is the tensor's principal value of largest size. A coupling is the size of eQVzz/h, for the isotope's tabulated quadrupole moment Q (Stone, IAEA, INDC(NDS)-0833, 2021).", "Spin–orbit coupling is left out, which can move the gradients at and beside Pb. In our tests it moved some heavy elements' by next to nothing, and Bi's in Bi₂Se₃ by over half.", "We haven't compared a gradient at Pb with measurement, so the known error doesn't cover it.", "The remaining notes are on the crystal's structure and ground state.", "Without spin–orbit coupling, the gap in r²SCAN+rVV10 of a compound of Pb, Bi or Po can be far wider than the real one, as it is in PbTe and Bi₂Te₃.", "With spin–orbit coupling a gap in r²SCAN+rVV10 is usually too narrow, so it needn't be nearer the real one than the gap without."], "caution": "The crystal's structure or ground state is in some doubt; see the notes after the results.", "values": {"sites": {"Pb": {"Vzz_1e21_V_per_m2": 4.88, "asymmetry": 0.0}, "S": {"Vzz_1e21_V_per_m2": -1.06, "asymmetry": 0.0, "isotope": "33S", "quadrupole_coupling_size_MHz": 1.77, "highest_NQR_line_MHz": 0.887}, "Cl": {"Vzz_1e21_V_per_m2": -1.43, "asymmetry": 0.0, "Vzz_axis": "along c", "isotope": "35Cl", "quadrupole_coupling_size_MHz": 2.82, "highest_NQR_line_MHz": 1.41}}}, "structure": {"cell": {"a": 4.29, "c": 8.957}, "sites": [["Pb", "2d", "1/3", "2/3", 0.1892], ["S", "1a", 0, 0, 0], ["Cl", "2d", "1/3", "2/3", 0.6443]], "relaxed_in": "r²SCAN+rVV10", "starting_structure": "a calculated one from the Alexandria database"}, "ground_state": {"method": "r²SCAN+rVV10", "program": "dft", "energy_above_hull_meV_per_atom": 65, "magnetic_order": "none"}, "notes_on_the_results": {"notes": ["By Löwdin's projections, Cl's p orbital along the axis of Vzz holds 1.84 electrons, and the two across it 1.80 each on average. These counts move charge from anions to cations, so they compare only between sites with like neighbours, and to about 0.03 electron. In our tests an imbalance of under 0.2 electron followed the gradient poorly.", "The remaining notes are on the crystal's structure and ground state.", "The crystal's relaxation moved far from the starting structure.", "The crystal's relaxation began in space group C2/m with 5 atoms in the primitive cell, and ended within 0.03 Å of the higher symmetry of space group P-3m1."]}, "run_times": {"this_property": ["r²SCAN+rVV10 single point with electric field gradients (5 atoms, 288 k-points): 16 s on 4 vCPUs (Intel Xeon).", "r²SCAN+rVV10 single point (5 atoms, 288 k-points): 27 s on 4 vCPUs (Intel Xeon).", "Together these used 2.9 vCPU-minutes."]}}